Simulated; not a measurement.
{"formula": "AgPuRuO6", "space_group": "C2/c", "property": "relaxed structure and formation energy", "method": {"name": "r²SCAN+U (U = 1 eV on Pu)", "program": "dft", "known_error": "On 18 oxides and halides of Np and Pu in our tests, each left out of the fit of its elements' energies, it missed measured formation enthalpies by 0.04 eV per atom on average, but, partly against estimated enthalpies, it put some halides 0.05 to 0.27 too low."}, "notes": ["A learned potential took the relaxation's first steps, and DFT finished it. No distortion of lower symmetry was looked for, except any that an order of spins or orbitals brings, so the crystal may be unstable against one.", "The values with spin–orbit coupling rest on a further run, with no atom moved and the spins started along c. All the others leave it out.", "The hull is built from a list of measured and predicted phases of these elements, in the same method. Most of those were relaxed by a learned potential and then loosely by DFT, which in a few left the potential's cell as it was.", "The energies of the metals with a U, and of O₂, F₂ and Cl₂, each have a shift that is fitted to measured formation enthalpies.", "The density takes Pu's mass number as 244.", "A label such as O1 counts that element's sites, in the structure's order.", "The formation energy is relative to fcc Ag, Pu's fitted energy, hcp Ru and O₂'s fitted energy.", "Our list of phases has no other structure of this formula, so none was compared.", "The moments on plutonium are the spins alone, without the orbital moment, which opposes the spin and is usually as large or larger. The real moments on plutonium, and their order, may be quite different, or they may vanish.", "Plutonium has no stable isotope, so this crystal is radioactive.", "Its gap is called direct or indirect in the zone of the magnetic cell, which is twice as large as the crystal's primitive cell and folds its bands.", "The formation energy isn't corrected for spin–orbit coupling.", "The magnetic orders were compared without spin–orbit coupling, which is strong on Ru, and can change which is lowest.", "r²SCAN+U can choose the wrong magnetic order, or give one to a crystal that really has none."], "caution": "Some of these results are doubtful; see the notes after them.", "structure": {"cell": {"a": 5.165, "b": 9.941, "c": 9.347, "beta": 90.61}, "sites": [["Ag", "4a", 0, 0, 0], ["Pu", "4e", 0, 0.3013, 0.25], ["Ru", "4e", 0, 0.6242, 0.25], ["O", "8f", 0.1583, 0.49, 0.3604], ["O", "8f", 0.1795, 0.2213, 0.8576], ["O", "8f", 0.2017, 0.1446, 0.3722]], "relaxed_in": "r²SCAN+U (U = 1 eV on Pu)", "before_relaxation": {"source": "a calculated one from the Alexandria database", "space_group": "P-31c", "cell": {"a": 5.329, "c": 9.816}, "sites": [["Ag", "2b", 0, 0, 0], ["Pu", "2c", "1/3", "2/3", 0.25], ["Ru", "2d", "2/3", "1/3", 0.25], ["O", "12i", 0.0114, 0.365, 0.6391]]}}, "values": {"formation_energy_eV_per_atom": -1.622, "energy_above_hull_meV_per_atom": 90, "band_gap_eV": 0.21, "gap_is_direct": false, "least_direct_gap_eV": 0.24, "density_g_per_cm3": 7.6, "volume_Å3_per_atom": 13.33, "magnetic_order": "antiferromagnetic", "kind_of_order_is_decided_in_this_method": true, "net_moment_μB_per_formula_unit": 0.0, "band_gap_with_spin_orbit_eV": 0.2, "dimensions_of_bonding": 3, "is_polar": false, "nearest_neighbours_Å": {"Ru–O": 1.87, "Pu–O": 1.96, "Ag–O": 2.15}, "neighbours": {"Ag": "6 O (2 at 2.15, 2 at 2.19 and 2 at 2.74 Å) [AgO₆ octahedron, uneven bonds, angles 84 to 96°]", "Pu": "6 O (2 at 1.96, 2 at 2.19 and 2 at 2.29 Å) [PuO₆ octahedron, uneven bonds, angles 70 to 101°]", "Ru": "6 O (2 at 1.87, 2 at 1.94 and 2 at 2.05 Å) [RuO₆ octahedron, angles 82 to 95°]", "O1": "1 Ru at 1.87 Å, 1 Ag at 2.19 Å and 1 Pu at 2.29 Å", "O2": "1 Pu at 1.96 Å, 1 Ru at 2.05 Å and 1 Ag at 2.74 Å", "O3": "1 Ru at 1.94 Å, 1 Ag at 2.15 Å and 1 Pu at 2.19 Å"}, "shortest_distances_of_other_pairs_Å": {"Pu–Ru": 3.13, "Ag–Ru": 3.68, "Ag–Pu": 3.8}, "lowest_mixture_of_other_formulas": [{"formula": "Ag2Ru2O7", "space_group": "Fd-3m", "share_of_atoms": 0.611, "formation_energy_eV_per_atom": -0.831, "structure_is_by_analogy": true}, {"formula": "PuO2", "space_group": "Fm-3m", "share_of_atoms": 0.333, "formation_energy_eV_per_atom": -3.613, "structure_is_from": "the Materials Project"}, {"formula": "O2", "share_of_atoms": 0.056}], "energy_above_that_mixture_meV_per_atom": 90}, "notes_on_the_results": {"notes": ["The crystal's relaxation began in space group P-31c with 18 atoms in the primitive cell, and didn't keep that symmetry.", "Through its 6 O, Ag shares corners with 6 Pu and 6 Ru. Through its 6 O, Pu shares edges with 3 Ru, and corners with 6 Ag. Through its 6 O, Ru shares edges with 3 Pu, and corners with 6 Ag.", "Occupations of the f shells' natural orbitals, out of 1 for each spin, with U = 1 eV on Pu: Pu, majority 0.99, 0.98, 0.96, 0.58, 0.24, 0.21, 0.14 and minority 0.28, 0.16 × 2, 0.09, 0.06, 0.04, 0.01. These 5f orbitals are found without spin–orbit coupling, which would mix them, so the real states are combinations of them.", "The electrons with a U may settle in several states, and this is the lowest that a search found in this cell. The orbitals with a U have less symmetry than the starting structure, and the atoms were free to follow. An order of f orbitals can distort a crystal far more here than it really does.", "Spin–orbit coupling changes the gap by at most a third, and on average narrows the direct gaps by under a third of the least one, so the bands are taken not to be inverted by it. Its band edges weren't searched for again with spin–orbit coupling, so its gap with that may be too wide.", "The crystal has moments on Ru, which has no U, and in our tests on such compounds so narrow a gap in r²SCAN+U was typically a seventh of HSE06's."]}, "run_times": {"relaxation_and_ground_state": ["The learned potential PET-OMat, first guess at the structure, which DFT may not use (18 atoms): 10 s on 4 vCPUs (AMD EPYC).", "r²SCAN+U single point, 16 runs (18 atoms): from 23 s (144 k-points, light settings) to 4.7 min (48 k-points, spin-polarised) on 4 vCPUs (Intel Xeon), summing to 29 min.", "r²SCAN+U single point, 60 runs (spin-polarised): from 18 s (36 atoms, 12 k-points, light settings) to 15 min (36 atoms, 192 k-points) on 16 vCPUs, summing to 2.4 h.", "r²SCAN+U search for the lowest filling of the orbitals, 3 runs (spin-polarised, light settings): from 71 s (36 atoms, 6 k-points) to 7.3 min (18 atoms, 12 k-points) on 4 vCPUs (Intel Xeon), summing to 14 min.", "r²SCAN+U relaxation, 8 runs (spin-polarised): from 88 s (18 atoms, 180 k-points, 2 steps) to 27 min (36 atoms, 80 k-points, 16 steps) on 16 vCPUs (Intel Xeon), summing to 86 min.", "r²SCAN+U relaxation (36 atoms, 80 k-points, spin-polarised, 17 steps): 71 min on 32 vCPUs (Intel Xeon).", "r²SCAN+U relaxation, with its SCF unconverged (36 atoms, 80 k-points, spin-polarised): 6.0 min on 16 vCPUs (Intel Xeon).", "r²SCAN+U single point with band energies, 5 runs (36 atoms, spin-polarised): from 1.7 min (24 k-points, bands at 17 k-points) to 8.0 min (80 k-points, bands at 105 k-points) on 16 vCPUs (Intel Xeon), summing to 24 min.", "r²SCAN+U+SOC single point with band energies (36 atoms, 24 k-points, bands at 17 k-points): 18 min on 16 vCPUs (Intel Xeon).", "Together these used 115 vCPU-hours."]}}